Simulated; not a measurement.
{"formula": "U3PuN4", "space_group": "Cmmm", "property": "magnetic ground state among collinear orders", "method": {"name": "r²SCAN", "program": "dft", "known_error": "On compounds of Ce, Yb and the actinides in our tests, it told rightly whether a magnet has a net moment or is an antiferromagnet in 29 of 41, and gave moments to 30 of 43 that have no magnetic order."}, "notes": ["The moments are spins alone, and a site's is that within a sphere whose radius is about 0.4 of its atom's shortest bond.", "A label such as U1 counts that element's sites, in the structure's order.", "The values with spin–orbit coupling rest on a further run, with no atom moved and the spins started along c. All the others leave it out. A small change in an actinide's spin doesn't show that the coupling matters little.", "A partly filled 5f shell has several states in r²SCAN, and a calculation can end in one that is up to 0.1 eV per atom above the lowest, with another gap and another ranking of the magnetic orders. In our tests, r²SCAN's volumes for metals with moments on uranium, plutonium or americium ran from 6% too small to 15% too large. In our tests against measurement, r²SCAN bound U₂N₃ too strongly, by 0.12 to 0.15 eV per atom, though it had UN's formation energy right.", "The moments on uranium and plutonium are the spins alone, without the orbital moment, which opposes the spin and is usually as large or larger. The real moments on uranium and plutonium, and their order, may be quite different, and in many such metals they vanish. With five 5f electrons plutonium's real moment is about 1 μB at most, and with six it is zero, so a larger spin here doesn't mean a larger real moment.", "The fillings of the 5f orbitals in these states weren't compared, so some of the difference between them may not be a coupling of the spins.", "r²SCAN can give a metal moments that are too large, or that the real one lacks, and can choose the wrong order."], "caution": "Some of these results are doubtful; see the notes after them.", "structure": {"cell": {"a": 7.037, "b": 9.838, "c": 3.441}, "sites": [["U", "2a", 0, 0, 0], ["U", "4f", 0.25, 0.25, 0.5], ["Pu", "2b", 0.5, 0, 0], ["N", "4h", 0.238, 0, 0.5], ["N", "4i", 0, 0.245, 0]], "relaxed_in": "r²SCAN", "starting_structure": "a calculated one from the Alexandria database"}, "values": {"magnetic_order": "ferrimagnetic", "kind_of_order_is_decided_in_this_method": true, "net_moment_μB_per_formula_unit": 3.45, "magnetisation_T": 0.34, "site_moments_μB": {"U1": -1.29, "U2": [1.55, -1.51], "Pu": 4.33}, "spin_polarisation_at_fermi_level_percent": -5, "with_spin_orbit": {"sizes_of_spin_moments_μB": {"U": {"from": 1.05, "to": 1.31}, "Pu": 4.07}, "net_spin_moment_μB_per_formula_unit": 3.12}, "without_it_on_the_same_k_points": {"sizes_of_spin_moments_μB": {"U": {"from": 1.29, "to": 1.55}, "Pu": 4.33}, "net_spin_moment_μB_per_formula_unit": 3.44}, "list_of_orders": [{"order": "the ground state's order (spins opposed in none of the U1–U1 pairs at 3.47 Å, half of the U1–U2 pairs at 3.47 Å, half of the Pu–U2 pairs at 3.47 Å, all of the U2–U2 pairs at 3.54 Å, all of the Pu–U1 pairs at 4.86 Å, all of the U2–U2 pairs at 4.86 Å and all of the Pu–U1 pairs at 4.96 Å)", "energy_meV_per_magnetic_atom": -37}, {"order": "spins opposed in none of the U1–U1 pairs at 3.47 Å, none of the U1–U2 pairs at 3.47 Å, all of the Pu–U2 pairs at 3.47 Å, none of the U2–U2 pairs at 3.54 Å, all of the Pu–U1 pairs at 4.86 Å, none of the U2–U2 pairs at 4.86 Å and all of the Pu–U1 pairs at 4.96 Å", "energy_meV_per_magnetic_atom": -30}, {"order": "spins opposed in none of the U1–U1 pairs at 3.47 Å, half of the U1–U2 pairs at 3.47 Å, half of the Pu–U2 pairs at 3.47 Å, none of the U2–U2 pairs at 3.54 Å, none of the Pu–U1 pairs at 4.86 Å, all of the U2–U2 pairs at 4.86 Å and all of the Pu–U1 pairs at 4.96 Å", "energy_meV_per_magnetic_atom": -11.1}, {"order": "parallel spins", "energy_meV_per_magnetic_atom": 0}]}, "ground_state": {"method": "r²SCAN", "program": "dft", "energy_above_hull_meV_per_atom": 8}, "notes_on_the_results": {"notes": ["By their coarse meshes of k-points, the list's energies can be several meV off.", "The polarisation is averaged over about 0.1 eV, and is negative since it favours the minority spin.", "Spins are parallel out to 3.44 Å, and opposed in half of the Pu–U2 pairs at 3.48 Å and in half of the U1–U2 pairs at 3.48 Å. The pairs that N bridges at over 140° are Pu–N–U at 4.92 Å (177 to 180°), all opposed; and U–N–U at 4.92 Å (176 to 178°), all opposed.", "This is the lowest state found from 18 collinear starts. The list's distances and energies, per U or Pu atom, are from rougher runs with fewer k-points, on the structure relaxed from parallel spins. With the two compared states relaxed and with the full k-points, this state lies 50 meV per U or Pu atom below parallel spins. The list leaves out further states, from −9.1 up.", "In its magnetic order, a distortion strains the crystal by up to 1.7%, which is averaged out in the structure that is given.", "DFT can miss strong correlation in the 5f bands of uranium and plutonium, so the real states at the Fermi level may be quite different.", "Spin–orbit coupling takes the ground state's density of states at the Fermi level from 0.64 to 0.80 per eV per atom. So large a change may come from a sharp peak, and is then unreliable."]}}